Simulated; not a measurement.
{"formula": "Co3Se4O10Cl2", "space_group": "C2/m", "property": "lattice thermal conductivity", "of": {"temperature_K": 300}, "method": {"name": "the phonons' Boltzmann equation with three-phonon, four-phonon and isotope scattering but none by spins, and wave-like tunnelling between branches, on forces from r²SCAN+U", "program": "The DFT code, phono3py 4.13 and FourPhonon 1.3, with our own scripts for the force constants", "known_error": "In our tests near 300 K, some in PBEsol, crystals that were too anharmonic for this method or had imaginary modes came out at 0.3 to 4 times the measured value."}, "notes": ["The crystal is taken as perfectly ordered, and any mixing of its elements on one kind of site, as in a solid solution, would usually lower the conductivity, and greatly if their masses differ widely.", "An element's sites are numbered in the order in which the structure lists them.", "Wavevectors q are in the reciprocal axes of the conventional cell. After ≡ comes the shortest equivalent one.", "The remaining notes are on the crystal's structure and ground state.", "In our tests on oxides, the gap in r²SCAN with a U missed measured ones by 0.5 eV on average, and was about as often too wide as too narrow.", "r²SCAN+U can choose the wrong magnetic order, or give one to a crystal that really has none."], "caution": "Some of these results are doubtful; see the notes after them.", "values": {"conductivity_W_per_m_K": null}, "structure": {"cell": {"a": 7.261, "b": 13.992, "c": 5.88, "beta": 107.32}, "sites": [["Co", "2a", 0, 0, 0], ["Co", "4h", 0, 0.1285, 0.5], ["Se", "8j", 0.1521, 0.3386, 0.7749], ["Cl", "4i", 0.2103, 0, 0.7482], ["O", "4h", 0, 0.387, 0.5], ["O", "8j", 0.1403, 0.1085, 0.2363], ["O", "8j", 0.1877, 0.2253, 0.7126]], "relaxed_in": "r²SCAN+U (U = 2.3 eV on Co)", "starting_structure": "a calculated one from the Materials Project"}, "ground_state": {"method": "r²SCAN+U", "program": "dft", "energy_above_hull_meV_per_atom": 0, "magnetic_order": "ferrimagnetic"}, "notes_on_the_results": {"notes": ["Those differ slightly, which adds to the error of any difference between the runs, and can by itself fail a check.", "The conductivity isn't settled, since at 300 K the calculated widths of its phonons are on average 9.0% of their frequencies, and we trust this perturbation theory only up to 8%. Without four-phonon scattering, whose calculated rates are unsure once they are so high, the mean width would be 3.6%. The fitted force constants give no imaginary phonon.", "The solution itself came to 0.96 W/(m K), as a mean over directions. That and the figures below may be far off, and count as no values. In our tests, crystals that were too anharmonic mostly came out at 0.4 to 0.9 times their measured conductivities, but CuI at 4 times. The force constants were fitted to the forces in 74 randomly displaced supercells, with Born charges found by perturbation theory with PBEsol+U, on the crystal as relaxed in that, with a U of 3.32 eV on Co.", "By direction, the solution came to 0.90 W/(m K) along a, 0.98 along b and 0.92 along c, and its principal values are 0.80, 0.98 and 1.11. The lowest lies 34° from a.", "The forces are those of the ferrimagnetic state that was calculated, at 0 K. Its spins or orbitals then have less symmetry than the crystal, so the fit averages the force constants over their domains, and misses the harmonic forces by 0.4%. Heat that the spins carry is left out, and so is their scattering of phonons. That scattering would lower the lattice's part, above all where the spins are disordered. In our test at 300 K, MnF₂, MnO and MnTe, and NiO and Fe₂O₃ with a U, came out at 0.7 to 1.4 times their measured conductivities, but Cr₂O₃ at 3.4 times.", "The heat capacity is 2.20 MJ/(m³ K). In displacements as large as classical thermal motion's, the cubic forces are 17% of the harmonic ones. The strongest bonds set that figure, which says little of a loosely held atom. Over all the modes, most of which carry little heat, the phonons' widths are on average 9.0% of their frequencies, and would be 3.6% without four-phonon scattering. Four-phonon collisions make 39% of the scattering of those that carry the heat.", "Half of the heat is carried by phonons below 39 cm⁻¹, and nine tenths below 234, in a spectrum that reaches 898 and whose widest gap runs from 489 to 577. Half is carried by free paths of over 9.5 nm, in modes that hold 0.50% of the heat capacity. Half is carried by phonons that are faster than 2.1 km/s, and half by those that live longer than 3.8 ps. These medians follow whichever modes still carry the heat, so more scattering can raise them.", "By frequency, in steps of 50 cm⁻¹ from zero, the shares of the heat are 60, 13, 7, 7, 3, 2, 1 and 2%, with 5% above 400. By branch, counted from the lowest at each wavevector, the first 6 carry 19, 26, 22, 2, 1 and 2%, and the other 51 together 28%.", "These are the 8 modes with the largest shares of the heat on this mesh of 378 wavevectors, each with its number of equivalent wavevectors, its frequency, speed and lifetime, and their joint share: branch 3 at q = (1/7, 0, 0), ×2, 27 cm⁻¹, 3.9 km/s, 20 ps, 6.7%; branch 2 at q = (1/7, 0, 0), ×2, 17 cm⁻¹, 2.6 km/s, 19 ps, 2.8%; branch 3 at q = (0, 1/3, 0), ×2, 39 cm⁻¹, 4.5 km/s, 4.8 ps, 2.8%; branch 3 at q = (1/7, 0, −1/9), ×2, 30 cm⁻¹, 3.5 km/s, 9.3 ps, 2.6%; branch 2 at q = (1/7, 0, −1/9), ×2, 16 cm⁻¹, 2.0 km/s, 28 ps, 2.5%; branch 1 at q = (0, 1/3, 0), ×2, 18 cm⁻¹, 2.2 km/s, 18 ps, 2.5%; branch 1 at q = (1/7, 1/3, 0), ×4, 23 cm⁻¹, 2.2 km/s, 11 ps, 2.4%; branch 2 at q = (0, 1/3, 1/9), ×4, 26 cm⁻¹, 2.4 km/s, 9.2 ps, 2.2%. The modes nearest Γ also stand for the longer waves that the mesh misses, so their shares, and those of the lowest frequencies, depend on the mesh. The four-phonon rates are sampled at random, so the lifetime and share of a mode that is scattered mostly that way can be far off.", "It would be 78% higher without four-phonon scattering, the same with one isotope of each element, and the same by relaxation times. The rise without four-phonon scattering is more than those collisions' share suggests, partly since it rests on modes with little other scattering, which are sampled coarsely. Tunnelling between modes gives 39% of it, or 0.38 W/(m K), which is left out of the shares of the heat above. Our own correction for the longest sound waves, which phono3py's mesh samples poorly, gives 10% of the conductivity. In grains of 100 nm, whose walls scatter every phonon, it is 0.87 W/(m K), or 91% as much. That includes 0.38 W/(m K) of tunnelling, which was calculated again with the walls' scattering added to the modes' widths. Of the heat in those grains, tunnelling aside, half is carried below 45 cm⁻¹ and nine tenths below 270, and the lowest three branches carry 61%. With tunnelling, the conductivity within such a grain is 0.79 W/(m K) along a, 0.91 along b and 0.83 along c. Tunnelling isn't calculated again for the mean values without four-phonon scattering and with one isotope of each element, but is held at 0.38 W/(m K).", "By the fitted force constants, the lowest optical mode at Γ is 67 cm⁻¹, with 42% of its kinetic energy on Se, 38% on O (29% on O1) and 12% on Co; and the lowest mode of the waves that double the cell, at the zone-boundary point q = (1, 0, 0) ≡ (0, 1, 0), is 20 cm⁻¹, with 67% of its kinetic energy on Se and 24% on O. Under 40 cm⁻¹ the fit can be off by tens of cm⁻¹, and can hide a weak instability. A mode can be low because its atoms are heavy, so these shares needn't show which atom is held most loosely.", "At 300 K its phonons are strongly damped. Heat then also shifts their frequencies, which is left out, and can change the value by a third or more.", "A separate calculation of its harmonic spectrum, by frozen waves, found no imaginary mode at its own wavevectors."]}, "run_times": {"this_property": ["Drawing of randomly displaced supercells: 2 s on 4 vCPUs (AMD EPYC).", "r²SCAN+U single point, 68 runs (spin-polarised): from 31 s (57 atoms, 4 k-points) to 8.3 min (95 atoms, 2×2×2 k-mesh) on 16 vCPUs, summing to 3.2 h.", "r²SCAN+U single point, 6 runs (spin-polarised): from 13 min (76 atoms, 2 k-points) to 27 min (76 atoms, 4 k-points) on 16 vCPUs (AMD EPYC), summing to 2.1 h.", "r²SCAN+U single point, 4 runs (95 atoms, spin-polarised): from 14 min to 29 min (both of those: 4 k-points) on 32 vCPUs, summing to 97 min.", "r²SCAN+U single point, with its SCF unconverged, 4 runs (95 atoms, spin-polarised): from 12 min (4 k-points) to 24 min (6 k-points) on 16 vCPUs (AMD EPYC), summing to 64 min.", "PBEsol+U single point, 4 runs (19 atoms, spin-polarised): from 8 s (24 k-points, light settings) to 33 s (36 k-points) on 4 vCPUs (AMD EPYC), summing to 94 s.", "PBEsol+U search for the lowest filling of the orbitals, 2 runs (19 atoms, 12 k-points, spin-polarised, light settings): 79 s to 1.9 min each on 4 vCPUs (AMD EPYC).", "PBEsol+U relaxation, 2 runs (19 atoms, spin-polarised): 47 s (36 k-points, 9 steps) and 48 s (150 k-points, 2 steps) on 16 vCPUs (AMD EPYC).", "PBEsol+U single point with band energies, 2 runs (19 atoms, 150 k-points, spin-polarised): 29 s (bands at 23 k-points) and 43 s (bands at 68 k-points) on 16 vCPUs (AMD EPYC).", "PBEsol+U DFPT permittivity and Born charges with their ground state (19 atoms, 48 k-points, 256-point k-mesh for the field's response in a reduced basis, spin-polarised): 9.0 min on 32 vCPUs (AMD EPYC).", "phono3py and FourPhonon, phonon Boltzmann transport with three-phonon scattering and randomly sampled four-phonon processes, after a fit of force constants to given forces (19 atoms, 378 three-phonon q-points): 11 min on 16 vCPUs (AMD EPYC).", "Together these used 162 vCPU-hours."]}}